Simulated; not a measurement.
{"formula": "Ag3Zn2Al6", "space_group": "R-3m", "property": "orbital make-up of the electronic states", "method": {"name": "r²SCAN, with Löwdin's projections of the states", "program": "our DFT code", "known_error": "In our tests on 61 crystals, our DFT code and VASP agreed within 0.05 eV on a centre and 1 point on a share nine times in ten, but another choice of orbitals often changes a share by 10 to 60% of itself, and typically moves a centre by 0.1 eV, or by 0.3 for an early metal's d and 0.7 for a metal's p."}, "notes": ["Our DFT code projects the states on free atoms' orbitals, made orthogonal by Löwdin's method, and our own script averages over energy, so counts and shares are approximate.", "A shell's centre is the mean energy of the middle 80% of its filled states, over all its element's atoms, and its marks are the means around their 10% and 90% points. Its count includes its share of the bonds, so a formally empty shell has one too.", "In our tests against measurement (in arXiv:1505.05245 and arXiv:2007.11150), r²SCAN put the d states of Zn and Cd 1.6 to 3.2 eV too high.", "Energies are from the Fermi level, and states are counted down to −12 eV, or −17 for Zn 3d and Al 3p. A shell may have gaps between its marks, so its centre is a mean and needn't be a level. Weight in a distant band can pull a mark far out, and the centre too.", "Densities of states are of both spins, and are converged to about 5%, except beside narrow peaks and in dips. Those at the Fermi level are averaged over about 0.1 eV, so beside a steep edge they take in its tail."], "caution": "Some of these results are doubtful; see the notes after them.", "structure": {"cell": {"a": 2.896, "c": 72.821}, "sites": [["Ag", "3a", 0, 0, 0], ["Ag", "6c", 0, 0, 0.2719], ["Zn", "6c", 0, 0, 0.455], ["Al", "6c", 0, 0, 0.0921], ["Al", "6c", 0, 0, 0.182], ["Al", "6c", 0, 0, 0.3641]], "relaxed_in": "r²SCAN", "starting_structure": "a calculated one from the Alexandria database"}, "values": {"filled_shells": {"Ag 4d": {"electrons_per_atom": 9.8, "centre_eV": -5.79, "lower_mark_eV": -7.1, "upper_mark_eV": -4.3}, "Zn 3d": {"electrons_per_atom": 9.9, "centre_eV": -7.91, "lower_mark_eV": -8.3, "upper_mark_eV": -7.5}, "Al 3p": {"electrons_per_atom": 2.4, "centre_eV": -4.28, "lower_mark_eV": -8.5, "upper_mark_eV": -0.8}}, "states_at_the_fermi_level_per_eV_per_atom": 0.31, "mean_states_per_eV_per_atom_in_ranges_from_the_fermi_level": {"−1.5 to 0 eV": 0.3, "−0.3 to 0 eV": 0.3, "0 to 0.3 eV": 0.3, "0 to 1.5 eV": 0.32}, "shares_at_the_fermi_level_percent": {"Al 3p": 47, "Ag 4d": 6, "Zn 3d": 1, "the rest": 46}, "states_at_the_fermi_level_per_eV_per_atom_of_its_element": {"Ag 4d": 0.065, "Zn 3d": 0.012, "Al 3p": 0.27}}, "ground_state": {"method": "r²SCAN", "program": "our DFT code", "energy_above_hull_meV_per_atom": 35, "magnetic_order": "none"}, "notes_on_the_results": {"notes": ["Within 1.5 eV of the Fermi level the density of states, per eV and atom and averaged over about 0.1 eV, is highest (0.34) at −0.45 eV. Within 1.5 eV of the Fermi level it is lowest (0.29) at −0.70 eV.", "The rest of the states lies in shells that aren't named, such as most elements' outer s, or in no orbital, as between the atoms. At the Fermi level it is so large that the named shells are a poor description. Most metals' empty p shells aren't projected on, so their neighbours' counts and shares take in part of that weight."]}, "run_times": {"this_property": ["Our DFT code, r²SCAN single point with density of states (11 atoms, 14×14×14 k-mesh, 26×26×26 k-mesh for the density of states): 81 s on 16 vCPUs (AMD EPYC)."]}}